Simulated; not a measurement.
{"film": "amorphous SiO₂ with one OH group to six Si", "guest": "Mg", "method": "Plane-wave PAW DFT in our DFT code, at Γ, in fixed periodic cells with one added atom of the guest. Many starts were proposed by a learned potential, and r²SCAN found every structure here, with a cutoff of 330 eV, coarse grids and a held total spin. Energies are single points at those structures, with a free spin and the program's search for lower electronic states, in r²SCAN, r²SCAN+rVV10 and PBEsol at 570 eV, and in HSE06 and DD-PBE0 at 510 eV. (The cutoffs are smooth, and the program's warnings quote their upper ends, 10% higher.) Another method may prefer another site, spin or path than r²SCAN's. DD-PBE0 is PBE0 with 1/ε∞ of exact exchange, here 0.47. A full shell with a wide gap was tested for a magnetic state only in r²SCAN. There is no spin–orbit coupling, and no thermal or zero-point term. A cell's highest filled and lowest empty Kohn–Sham levels are given where they lie at the guest, shifted for its images, which can put them outside the gap.", "cells": "The film is modelled by 5 periodic cells, with no surface, which were chosen from 12 for a low energy and a wide gap. Each was built from chosen groups, with no dangling bond, by Wooten, Winer and Weaire's bond switching on our own rough springs, at a chosen 2.15 g/cm³, so its chemistry is assumed, and a deposited film has more defects. The learned potential PET-MAD-S 1.6 then relaxed each, with or without a brief anneal, and kept whichever of 60 or more local disturbances lowered it, and r²SCAN+rVV10 relaxed it to zero stress. This record uses 3 of them.", "check_against_measurements": "We found no measured energy of solution or charge level to check these against. Ten ions' bonds in silica, two silicate glasses and As₂Se₃ were a mean of 3.7% from those in X-ray absorption, and mostly too long, which missed our mark of 3%. The measured ions have compensating charges nearby, which these lack, and six are in a glass of another composition.", "known_errors": "Cells scatter by a median 0.14 eV, and in 10 trials another seed's first search moved the stablest energy by a mean of 0.15 eV (each about 6% of a typical one), and at worst by 0.65 eV. In cells four times as large, 9 energies at charge +1 moved by a mean of 0.02 eV (about 1%), 16 at +2 by 0.10 eV (2%), and 10 at higher charges by 0.25 eV (5%), and at worst by 0.53 eV. About a tenth of charged sites have a potential that is centred away from the guest, and can be further off. VASP's r²SCAN, at the same structures, differed from 21 energies of solution by a mean of 0.04 eV (1.5%). A search twice as hard found a site over 0.1 eV lower for 16 of 81 charges, and ended that much higher for 3. Real films have rarer and deeper sites, and other defects, than a few small cells do, and their density may differ.", "film_alone": {"atoms_in_a_cell": {"Si": 36, "O": 75, "H": 6}, "density_g_per_cm3": 2.2, "r²SCAN_permittivity_at_Γ_as_a_median_of_three_cells": {"static": 3.94, "optical": 2.13}, "gap_at_Γ_eV": {"r²SCAN": 6.36, "r²SCAN+rVV10": 6.23, "PBEsol": 5.64, "HSE06": 7.5, "DD-PBE0": 10.59}}, "definitions": "An energy of solution is that of moving one atom from its own crystal (hcp Mg, relaxed in each semilocal method on a dense mesh), or from the vacuum, to the lowest site found in a cell. Any electrons go to or from the middle of that method's gap. A real contact sets another Fermi level, and each eV higher adds the charge × 1 eV, so a negative energy needn't mean that the metal dissolves. A charge is the whole cell's, and needn't be the guest's oxidation state. Its images are corrected by Kumagai and Oba's scheme. Charges from 0 to +2 were tried. A learned potential relaxed over 100 starts in a cell, in its voids and its bonds, and at each charge r²SCAN relaxed the lowest few and some others. In cell 2 r²SCAN also started from low sites found there for Y. In cell 3 r²SCAN also started from low sites found there for Y. The guest replaces no atom, so a slow reaction with the film could end lower. A charge has values only if r²SCAN leaves no loose electron, hole or spin in the film in at least half of the cells, though the film's own bonds may take up or give a pair of electrons. A level under 0 or over the gap lies in a band. Two of the film's atoms count as bonded up to 0.33 Å over their covalent radii's sum, unless both are Si, Ge, B or P and they share two or more N, O or C neighbours. A bond is listed as broken or made only if their distance also changes by over 0.5 Å, and a metal's contacts with metals, Si or Ge aren't listed.", "stablest_charge_at_mid-gap": {"r²SCAN": "0", "r²SCAN+rVV10": "0", "PBEsol": "0", "HSE06": "+2", "DD-PBE0": "+2"}, "its_mean_energy_of_solution_eV": {"from_its_crystal": {"r²SCAN": -1.67, "r²SCAN+rVV10": -1.73, "PBEsol": -1.19}, "from_the_free_atom": {"r²SCAN": -3.38, "r²SCAN+rVV10": -3.55, "PBEsol": -2.9, "HSE06": -3.0, "DD-PBE0": -3.92}}, "mean_charge_levels_over_the_valence_edge_eV": {"r²SCAN": {"+2/0": 2.87}, "r²SCAN+rVV10": {"+2/0": 2.87}, "PBEsol": {"+2/0": 2.67}, "HSE06": {"+2/0": 3.85}, "DD-PBE0": {"+2/0": 5.84}}, "methods_agree_on": {"the_stablest_charge": false, "the_sign_from_its_crystal": true, "the_sign_from_the_free_atom": true}, "by_charge": {"0": {"mean_from_its_crystal_eV": {"r²SCAN": -1.67, "r²SCAN+rVV10": -1.73, "PBEsol": -1.19}, "mean_from_the_free_atom_eV": {"r²SCAN": -3.38, "r²SCAN+rVV10": -3.55, "PBEsol": -2.9, "HSE06": -2.81, "DD-PBE0": -2.83}, "r²SCAN_lowest_sites": {"cell 1": {"film's_bonds_changed": {"broken": {"Si–O": 1, "O–H": 1}, "made": {"Si–H": 1}}, "neighbours_Å": "O 1.86, O 1.88, O 2.01, O 2.23, O 2.32", "guest's_Bader_charge_e": 1.77, "cell's_moment_μB": 0, "highest_filled_level": {"over_the_film's_valence_edge_eV": 1.08, "share_on_the_guest": 0.01}, "atoms_within_3.6_Å_of_the_guest_xyz": "O -0.23 1.68 0.77; O 1.66 -0.05 -0.88; O -0.61 -1.85 -0.49; O -2.12 0.43 -0.55; O -0.47 -0.70 2.16; H -2.16 1.30 -0.13; H 0.01 -2.41 -0.98; Si 2.97 -0.87 -0.62; O 1.80 0.45 2.57; Si -0.28 3.15 0.29; Si -2.11 -2.48 -0.16; Si 0.35 0.26 3.25; Si -2.09 -0.87 2.38; O 3.02 -1.35 0.97; O -2.51 -2.00 1.32; O -2.71 0.62 2.27"}, "cell 2": {"film's_bonds_changed": {"broken": {"Si–O": 1, "O–H": 3}, "made": {"Si–O": 1, "O–H": 1, "H–H": 1}}, "neighbours_Å": "O 1.85, O 1.86, O 2.07, H 2.17", "guest's_Bader_charge_e": 1.77, "cell's_moment_μB": 0, "highest_filled_level": {"over_the_film's_valence_edge_eV": 1.05, "share_on_the_guest": 0.02}}, "cell 3": {"from_its_crystal_eV": -1.76, "film's_bonds_changed": {"broken": {"O–H": 2}, "made": {"H–H": 1}}, "neighbours_Å": "O 1.85, O 1.87, O 2.12, O 2.49", "guest's_Bader_charge_e": 1.78, "cell's_moment_μB": 0, "highest_filled_level": {"over_the_film's_valence_edge_eV": 0.9, "share_on_the_guest": 0.01}, "atoms_within_3.6_Å_of_the_guest_xyz": "O 1.57 -0.97 -0.07; O 0.34 1.71 -0.67; O -0.79 0.57 1.88; O -2.10 -1.27 -0.45; O -2.57 1.20 0.12; Si 1.70 2.42 -1.03; Si -2.27 1.34 1.70; Si 0.40 0.95 3.02; O 1.72 1.49 2.31; Si -3.15 -0.01 -0.81; Si 3.04 -1.35 0.30; O -0.89 -3.18 0.87"}}}, "+2": {"mean_from_its_crystal_eV": {"r²SCAN": -1.04, "r²SCAN+rVV10": -1.23, "PBEsol": -0.88}, "mean_from_the_free_atom_eV": {"r²SCAN": -2.75, "r²SCAN+rVV10": -3.05, "PBEsol": -2.6, "HSE06": -3.0, "DD-PBE0": -3.92}, "r²SCAN_lowest_sites": {"cell 1": {"charge_correction_in_that_eV": 1.65, "film's_bonds_changed": "none", "neighbours_Å": "O 1.99, O 2.05, O 2.08, O 2.10, O 2.13", "guest's_Bader_charge_e": 1.79, "cell's_moment_μB": 0}, "cell 2": {"charge_correction_in_that_eV": 1.66, "film's_bonds_changed": "none", "neighbours_Å": "O 2.09, O 2.11, O 2.12, O 2.13, O 2.17", "guest's_Bader_charge_e": 1.79, "cell's_moment_μB": 0}, "cell 3": {"from_its_crystal_eV": -0.82, "charge_correction_in_that_eV": 1.72, "film's_bonds_changed": "none", "neighbours_Å": "O 2.03, O 2.04, O 2.04, O 2.06", "guest's_Bader_charge_e": 1.79, "cell's_moment_μB": 0}}}}, "doubts": ["Some of these results are doubtful; see the notes after them."], "notes_on_the_results": {"doubts": ["No lower charge than the stablest was tried."]}, "run_times": ["the guest's starting places, by geometry alone, 3 runs: 12 to 13 s each on 4 vCPUs (Intel Xeon).", "relaxations with a learned potential, and not DFT, 18 runs (118 atoms): 7 to 57 s each on one shared H100.", "relaxations at each charge, in r²SCAN at the searches' cutoff, in our DFT code, 3 runs (118 atoms): 1,051 to 2,302 s each on 8 vCPUs (AMD EPYC, Intel Xeon).", "relaxations at each charge, in r²SCAN at the searches' cutoff, in our DFT code, 7 runs (118 atoms): 38 to 238 s each on 4 vCPUs (AMD EPYC 9755, Intel Xeon).", "single points in r²SCAN, then r²SCAN+rVV10, then PBEsol, with the search for lower states, in our DFT code, 12 runs (117 to 118 atoms): 43 to 353 s each on 8 vCPUs (AMD EPYC, AMD EPYC 9755, Intel Xeon).", "single points in HSE06, then DD-PBE0, with the search for lower states, in our DFT code, 3 runs (117 atoms): 13 to 15 s each on one H200.", "relaxations of the film with the guest taken out, in r²SCAN at the searches' cutoff, in our DFT code, 5 runs (117 atoms): 268 to 413 s each on 4 vCPUs (AMD EPYC, AMD EPYC 9755).", "single points in r²SCAN, with the search for lower states, in our DFT code, 5 runs (117 atoms): 100 to 477 s each on 8 vCPUs (AMD EPYC 9755, Intel Xeon).", "single points in HSE06, then DD-PBE0, with the search for lower states, in our DFT code, 7 runs (118 atoms): 15 to 41 s each on one H100.", "single points in HSE06, then DD-PBE0, with the search for lower states, in our DFT code, 2 runs (118 atoms): 292 to 439 s each on 16 vCPUs (AMD EPYC, Intel Xeon).", "the free atom in r²SCAN, in our DFT code (1 atoms): 39 s on 8 vCPUs (AMD EPYC).", "the free atom in r²SCAN+rVV10, in our DFT code (1 atoms): 51 s on 8 vCPUs (AMD EPYC).", "the free atom in PBEsol, in our DFT code (1 atoms): 7 s on 8 vCPUs (AMD EPYC).", "the free atom in HSE06, in our DFT code (1 atoms): 27 s on 8 vCPUs (AMD EPYC).", "the free atom in DD-PBE0, in our DFT code (1 atoms): 28 s on 8 vCPUs (AMD EPYC).", "the guest's own crystal, relaxed in r²SCAN, in our DFT code (2 atoms): 18 s on 8 vCPUs (AMD EPYC).", "the guest's own crystal, relaxed in r²SCAN+rVV10, in our DFT code (2 atoms): 13 s on 8 vCPUs (AMD EPYC).", "the guest's own crystal, relaxed in PBEsol, in our DFT code (2 atoms): 9 s on 8 vCPUs (AMD EPYC)."]}